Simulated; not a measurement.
{"formula": "CoRhAsO6", "space_group": "P-31c", "property": "band gap", "method": {"name": "HSE06, without phonons or spin–orbit coupling", "program": "dft", "known_error": "In our tests on 44 magnetic insulators of 3d metals, HSE06 missed the measured gap, mostly an edge of absorption, by 0.7 eV on average, and was usually too wide."}, "notes": ["Those differ slightly, which adds to the error of any difference between the runs, and can by itself fail a check.", "The least direct gap is taken within one spin.", "HSE06's band edges were sought on its k-mesh, at points where the ground state's bands lie at or near their edges, and where its own levels pointed to a narrower gap. So a place that symmetry doesn't fix is usually taken from those bands, and is only rough.", "An atomic sphere holds only a third to three quarters of a 4d or 5d ion's spin.", "Coordinates of k are in the reciprocal axes of the conventional cell.", "The remaining notes are on the crystal's structure and ground state.", "r²SCAN+U can choose the wrong magnetic order, or give one to a crystal that really has none."], "caution": "Some of these results are doubtful; see the notes after them.", "structure": {"cell": {"a": 4.949, "c": 8.677}, "sites": [["Co", "2b", 0, 0, 0], ["Rh", "2c", "1/3", "2/3", 0.25], ["As", "2d", "2/3", "1/3", 0.25], ["O", "12i", 0.0184, 0.3606, 0.6342]], "relaxed_in": "r²SCAN+U (U = 2.3 eV on Co)", "starting_structure": "a calculated one from the Alexandria database"}, "values": {"band_gap_eV": 0.35, "gap_type": "indirect", "valence_top_at": "near k = (0.33, 0.33, 0.17)", "conduction_bottom_at": "near k = (0.41, −0.21, 0.22)", "least_direct_gap_eV": 0.55, "least_direct_gap_at": "near k = (0.61, −0.3, 0.13)", "sizes_of_the_largest_moments_within_atomic_spheres_μB": {"Co": 2.77, "Rh": 0.63, "O": 0.21}}, "ground_state": {"method": "r²SCAN+U", "program": "dft", "energy_above_hull_meV_per_atom": 78, "band_gap_eV": 0.0, "magnetic_order": "ferromagnetic", "kind_of_order_is_decided_in_this_method": false}, "notes_on_the_results": {"notes": ["Both edges belong to the minority spin.", "HSE06 can hold up moments and open a false gap in a compound of a 4d or 5d metal that is really a metal, as many ruthenates and molybdates are.", "The remaining notes are on the crystal's structure and ground state.", "The magnetic order is undecided, since the lowest states are too close to rank with confidence.", "The Co and Rh ions lie on a symmetry axis and, by a rough count from the net moment, may have their d level partly filled, and no run started from a Jahn–Teller distortion that alternates from ion to ion. So r²SCAN+U could have missed a gap that needs such a distortion, or an order of the orbitals or charges.", "The crystal comes out as a metal with its U, which suits insulators: a U favours moments, and an order of charges or orbitals that would open a gap can be missed.", "The ground state leaves out spin–orbit coupling, which is strong on Rh, and can change or remove the moments, and with them the order and any gap."]}, "run_times": {"this_property": ["HSE06 single point with band energies, 6 runs (18 atoms, 75 k-points, spin-polarised): from 77 s to 2.1 min (both of those: bands at 9 k-points) on 16 vCPUs (AMD EPYC), summing to 10 min.", "PBEsol+U single point, 4 runs (18 atoms, 18 k-points, spin-polarised): 8 to 15 s each on 4 vCPUs (AMD EPYC), summing to 44 s.", "PBEsol+U search for the lowest filling of the orbitals (18 atoms, 18 k-points, spin-polarised, light settings): 72 s on 4 vCPUs (AMD EPYC).", "HSE06 single point with band energies (18 atoms, 75 k-points, bands at 9 k-points, spin-polarised): 4.7 min on 16 vCPUs (AMD EPYC).", "Together these used 4.1 vCPU-hours."]}}